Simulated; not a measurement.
{"formula": "HgAl2O4", "space_group": "I-4", "property": "electric field gradients and quadrupole couplings", "method": {"name": "r²SCAN", "program": "dft", "known_error": "These runs use's own PAW data, which differ from the ground state's."}, "notes": ["The gradients are for atoms at rest. Vzz is the tensor's principal value of largest size. A coupling is the size of eQVzz/h, for the isotope's tabulated quadrupole moment Q (Stone, IAEA, INDC(NDS)-0833, 2021). A site's number counts its element's sites in the structure's order.", "Spin–orbit coupling is left out, which can move the gradients at and beside Hg. In our tests it moved some heavy elements' by next to nothing, and Bi's in Bi₂Se₃ by over half.", "We haven't compared a gradient at Hg with measurement, so the known error doesn't cover it.", "The remaining notes are on the crystal's structure and ground state.", "The gap in r²SCAN is typically 20 to 30% too narrow, by our tests."], "caution": "Some of these results are doubtful; see the notes after them.", "values": {"sites": {"Hg": {"Vzz_1e21_V_per_m2": 22.9, "asymmetry": 0.0, "Vzz_axis": "along c", "isotope": "201Hg", "quadrupole_coupling_size_MHz": 214, "highest_NQR_line_MHz": 107}, "Al1": {"Vzz_1e21_V_per_m2": 0.56, "asymmetry": 0.0, "isotope": "27Al", "quadrupole_coupling_size_MHz": 1.98, "highest_NQR_line_MHz": 0.594}, "Al2": {"Vzz_1e21_V_per_m2": -0.75, "asymmetry": 0.0, "isotope": "27Al", "quadrupole_coupling_size_MHz": 2.68, "highest_NQR_line_MHz": 0.803}, "O": {"Vzz_1e21_V_per_m2": -5.9, "asymmetry": 0.83, "isotope": "17O", "quadrupole_coupling_size_MHz": 3.65, "highest_NQR_line_MHz": 0.992}}}, "structure": {"cell": {"a": 4.871, "c": 8.087}, "sites": [["Hg", "2a", 0, 0, 0], ["Al", "2b", 0, 0, 0.5], ["Al", "2c", 0, 0.5, 0.25], ["O", "8g", 0.1566, 0.2543, 0.3771]], "relaxed_in": "r²SCAN", "starting_structure": "a calculated one from the Open Quantum Materials Database"}, "ground_state": {"method": "r²SCAN", "program": "dft", "energy_above_hull_meV_per_atom": 101, "magnetic_order": "none"}, "notes_on_the_results": {"notes": ["Where the asymmetry is near 1, Vzz's sign and axis say little."]}, "run_times": {"this_property": ["r²SCAN single point with electric field gradients (7 atoms, 432 k-points): 25 s on 4 vCPUs (Intel Xeon)."]}}